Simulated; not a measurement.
{"formula": "Ba4InO", "space_group": "Cmcm", "property": "electric field gradients and quadrupole couplings", "method": {"name": "r²SCAN+rVV10", "program": "dft", "known_error": "In our tests on 74 crystals, none a known magnet or with a U, 83 quadrupole couplings lay typically 10% from the measured ones, but small ones can be far off, and in four salts with nearly degenerate d orbitals Fe's Mössbauer splittings were mostly 1.6 to 3 times too large."}, "notes": ["The gradients are for atoms at rest. Vzz is the tensor's principal value of largest size. A coupling is the size of eQVzz/h, for the isotope's tabulated quadrupole moment Q (Stone, IAEA, INDC(NDS)-0833, 2021). A site's number counts its element's sites in the structure's order.", "Spin–orbit coupling is left out, which can move the gradients at and beside In. In our tests it moved some heavy elements' by next to nothing, and Bi's in Bi₂Se₃ by over half.", "The gradients are those of the magnetic state, whose order, uneven filling of the orbitals or slight distortion can give a site a gradient or an asymmetry that the structure's symmetry forbids. Where it makes a site's atoms differ, the largest is given. An NQR line leaves out the hyperfine field of that order, which would split it.", "The remaining notes are on the crystal's structure and ground state.", "r²SCAN+rVV10 can give a metal moments that are too large, or that the real one lacks, and can choose the wrong order."], "caution": "Some of these results are doubtful; see the notes after them.", "structure": {"cell": {"a": 5.581, "b": 20.223, "c": 7.759}, "sites": [["Ba", "4a", 0, 0, 0], ["Ba", "4c", 0, 0.4165, 0.25], ["Ba", "8f", 0, 0.1831, 0.0014], ["In", "4c", 0, 0.605, 0.25], ["O", "4c", 0, 0.9062, 0.25]], "relaxed_in": "r²SCAN+rVV10", "starting_structure": "a calculated one from the Alexandria database"}, "values": {"sites": {"Ba1": {"Vzz_1e21_V_per_m2": -13.1, "asymmetry": 0.3, "isotope": "137Ba", "quadrupole_coupling_size_MHz": 74.8, "highest_NQR_line_MHz": 38.0}, "Ba2": {"Vzz_1e21_V_per_m2": -7.77, "asymmetry": 0.87, "isotope": "137Ba", "quadrupole_coupling_size_MHz": 44.3, "highest_NQR_line_MHz": 24.8}, "Ba3": {"Vzz_1e21_V_per_m2": -7.2, "asymmetry": 0.36, "isotope": "137Ba", "quadrupole_coupling_size_MHz": 41.1, "highest_NQR_line_MHz": 21.0}, "In": {"Vzz_1e21_V_per_m2": 6.81, "asymmetry": 0.17, "Vzz_axis": "along b (towards a neighbouring Ba)", "isotope": "115In", "quadrupole_coupling_size_MHz": 127, "highest_NQR_line_MHz": 21.1}, "O": {"Vzz_1e21_V_per_m2": 0.82, "asymmetry": 0.35, "isotope": "17O", "quadrupole_coupling_size_MHz": 0.507, "highest_NQR_line_MHz": 0.149}}}, "ground_state": {"method": "r²SCAN+rVV10", "program": "dft", "energy_above_hull_meV_per_atom": 27, "magnetic_order": "ferromagnetic", "kind_of_order_is_decided_in_this_method": false}, "notes_on_the_results": {"notes": ["By Löwdin's projections, In's p orbital along the axis of Vzz holds 0.77 electrons, and the two across it 0.83 each on average. These counts move charge from anions to cations, so they compare only between sites with like neighbours, and to about 0.03 electron. In our tests an imbalance of under 0.2 electron followed the gradient poorly.", "At Ba1, Ba2, Ba3 and O, a coarser mesh of k-points may change the gradient by up to a quarter, or by 0.04 × 10²¹ V/m² where it is small.", "Where the asymmetry is near 1, Vzz's sign and axis say little."]}, "run_times": {"this_property": ["r²SCAN+rVV10 single point with electric field gradients, 2 runs (12 atoms, spin-polarised): 49 s (216 k-points) and 69 s (480 k-points) on 16 vCPUs (AMD EPYC).", "r²SCAN+rVV10 single point (12 atoms, 216 k-points, spin-polarised): 46 s on 16 vCPUs (AMD EPYC).", "Together these used 44 vCPU-minutes."]}}